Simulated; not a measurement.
{"formula": "Cs3SrSn2Cl9", "space_group": "P-3m1", "property": "relaxed structure and formation energy", "method": {"name": "r²SCAN+rVV10", "program": "dft"}, "notes": ["A learned potential took the relaxation's first steps, and DFT finished it. No distortion of lower symmetry was looked for, except any that an order of spins or orbitals brings, so the crystal may be unstable against one.", "The values with spin–orbit coupling rest on a further run, with no atom moved. All the others leave it out.", "The hull is built from a list of measured and predicted phases of these elements, in the same method. Most of those were relaxed by a learned potential and then loosely by DFT, which in a few left the potential's cell as it was.", "A label such as Cs1 counts that element's sites, in the structure's order.", "The formation energy is relative to bcc Cs, fcc Sr (ferromagnetic in r²SCAN+rVV10, unlike the real metal; the moments lower that metal by about 8 meV per Sr atom), grey Sn and Cl₂ molecules.", "Our list of phases has no other structure of this formula, so none was compared.", "The gap of a halide in r²SCAN+rVV10 is typically 25 to 35% too narrow, by our tests.", "With spin–orbit coupling a gap in r²SCAN+rVV10 is usually too narrow, so it needn't be nearer the real one than the gap without."], "values": {"formation_energy_eV_per_atom": -2.011, "energy_above_hull_meV_per_atom": 43, "cohesive_energy_eV_per_atom": 3.55, "band_gap_eV": 2.61, "gap_is_direct": true, "least_direct_gap_eV": 2.61, "density_g_per_cm3": 3.34, "volume_Å3_per_atom": 34.54, "magnetic_order": "none", "formation_energy_with_spin_orbit_eV_per_atom": -2.006, "band_gap_with_spin_orbit_eV": 2.41, "least_direct_gap_with_spin_orbit_eV": 2.41, "dimensions_of_bonding": 3, "is_polar": false, "nearest_neighbours_Å": {"Sn–Cl": 2.77, "Sr–Cl": 2.81, "Cs–Cl": 3.9}, "neighbours": {"Cs1": "12 Cl (6 at 3.93 and 6 at 3.94 Å) [CsCl₁₂ cuboctahedron]", "Cs2": "12 Cl (3 at 3.90, 6 at 3.94 and 3 at 3.98 Å) [CsCl₁₂ cuboctahedron]", "Sr": "6 Cl at 2.81 Å [SrCl₆ octahedron]", "Sn": "6 Cl at 2.77 Å [SnCl₆ octahedron]", "Cl1": "2 Sn at 2.77 Å (180° apart) and 4 Cs (2 at 3.90 and 2 at 3.94 Å)", "Cl2": "1 Sn at 2.77 Å, 1 Sr at 2.81 Å and 4 Cs (1 at 3.93, 2 at 3.94 and 1 at 3.98 Å)"}, "lowest_mixture_of_other_formulas": [{"formula": "CsSnCl3", "space_group": "P2_1/c", "share_of_atoms": 0.667, "formation_energy_eV_per_atom": -1.724, "structure_is_from": "the Materials Project"}, {"formula": "CsSr2Cl5", "space_group": "P2_1/c", "share_of_atoms": 0.267, "formation_energy_eV_per_atom": -2.806, "structure_is_by_analogy": true}, {"formula": "CsCl", "space_group": "Pm-3m", "share_of_atoms": 0.067, "formation_energy_eV_per_atom": -2.341, "structure_is_from": "the Materials Project"}], "energy_above_that_mixture_meV_per_atom": 43}, "structure": {"cell": {"a": 7.874, "c": 9.65}, "sites": [["Cs", "1a", 0, 0, 0], ["Cs", "2d", "1/3", "2/3", 0.3288], ["Sr", "1b", 0, 0, 0.5], ["Sn", "2d", "1/3", "2/3", 0.836], ["Cl", "3e", 0.5, 0, 0], ["Cl", "6i", 0.168, 0.832, 0.6687]], "relaxed_in": "r²SCAN+rVV10", "before_relaxation": {"source": "a calculated one from the Alexandria database", "space_group": "P-3m1", "cell": {"a": 8.021, "c": 9.828}, "sites": [["Cs", "1a", 0, 0, 0], ["Cs", "2d", "1/3", "2/3", 0.3283], ["Sr", "1b", 0, 0, 0.5], ["Sn", "2d", "1/3", "2/3", 0.8357], ["Cl", "3e", 0.5, 0, 0], ["Cl", "6i", 0.1678, 0.8322, 0.6689]]}}, "notes_on_the_results": {"notes": ["Through its 6 Cl, Sr shares corners with 6 Sn. Through its 6 Cl, Sn shares corners with 3 Sr and 3 Sn (Sn–Cl–Sn 180°). That count leaves out Cs.", "No moments survive from a start with parallel spins.", "The band gap is direct, at Γ."], "on_the_method": {"known_error": "On compounds with a large volume per atom in our tests, it missed measured formation enthalpies by 0.06 eV per atom and volumes by 1.7% on average. Its competing phases and elements may have used any of our builds. Put on one zero, their energies agreed within 0.13 meV per atom in nine of ten, but about one magnetic run in fifty ended in another state."}}, "run_times": {"relaxation_and_ground_state": ["The learned potential PET-MAD, first guess at the structure, which DFT may not use (15 atoms): 16 s on 4 vCPUs (AMD EPYC).", "r²SCAN+rVV10 single point, 3 runs (15 atoms): from 14 s (18 k-points, spin-polarised) to 31 s (100 k-points) on 4 vCPUs (Intel Xeon), summing to 61 s.", "r²SCAN+rVV10 relaxation (15 atoms, 18 k-points, 5 steps): 21 s on 4 vCPUs (Intel Xeon).", "r²SCAN+rVV10 single point with band energies (15 atoms, 18 k-points, bands at 44 k-points): 18 s on 16 vCPUs (Intel Xeon).", "r²SCAN+rVV10 single point with band energies (15 atoms, 18 k-points, bands at 3 k-points): 8 s on 4 vCPUs (Intel Xeon).", "r²SCAN+rVV10+SOC single point with band energies, 2 runs (15 atoms, 18 k-points): 16 s (with a search for the band edges over many further k-points) and 22 s (bands at 9 k-points) on 16 vCPUs (Intel Xeon).", "Together these used 22 vCPU-minutes."]}}